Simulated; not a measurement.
{"fragment": "Ir(C2H4)2", "formula": "IrC4H8", "face": "Ir(111)", "about": "Part of a network of reactions for the thermal atomic layer deposition of Ir on itself. The slab was cut from the crystal at rev-vdW-DF2's lattice (a = 3.859 Å), and is 11.1 Å thick, with its lowest 67% of atoms held. In rev-vdW-DF2's tests of this slab with Cl, CO and an adatom, a finer k-mesh than the energies' moved an energy of adsorption by up to 0.02 eV (1.0%), a wider cell (where the site was the same) by 0.05 eV (2.3%), and more held layers by 0.06 eV (2.9%), where the percentages are of those energies' mean size.", "method": "Plane-wave PAW DFT. rev-vdW-DF2 made the structures and vibrations, from starts that learned potentials proposed, and r²SCAN+rVV10, optB88-vdW and RPBE are single points on those structures. optB88-vdW is close kin to rev-vdW-DF2, so their agreement shows little, and RPBE has no dispersion, so it binds large fragments too weakly. A star marks what is adsorbed. Each fragment is alone in its cell on a clean face, where a film that grows is crowded and rough. Energies are electronic, with no zero-point energy unless they say so. The slab is Ir96, with its lowest 64 atoms held, in a cell of 1.03 nm² by 30 Å, with a dipole correction. Its k-mesh is 2×2 shifted for structures and 3×3 shifted for energies, which are extrapolated from a Gaussian smearing of 0.2 eV. Each energy had a search for lower electronic states. rev-vdW-DF2's also tested for a magnet, and the other methods have spin only where it found one. Free molecules and solids were relaxed in rev-vdW-DF2 too, in cells and meshes of their own, and each method has one cutoff for them and the slab. Atoms count as bonded within 1.22 times the sum of their covalent radii plus 0.1 Å, and hollows of different stacking aren't told apart. Wavenumbers are with the slab held still, so by the reduced mass the stretch of a bond to one of its atoms is too low, by up to about half where that atom is much the lighter.", "search": "The learned potential PET-MAD relaxed 112 starts, which were made by docking it at random sites. It then tried 96 changes to the lowest. Another learned potential relaxed 144 more starts. DFT relaxed 5 of the proposed structures.", "known_errors": ["Against 9 binding energies of H, O and small molecules on Ru, Rh and Ir, derived from measurements, the mean absolute error was 0.33 eV (29% of the mean size) in rev-vdW-DF2, 0.49 (43%) in r²SCAN+rVV10, 0.33 (29%) in optB88-vdW and 0.29 (25%) in RPBE. In rev-vdW-DF2, all of them were too strong. RPBE's error is mostly that of NH₃ and two alkanes, which it binds too weakly or not at all. In rev-vdW-DF2, 7 differences between them of over 0.2 eV (0.61 on average) were 25% off, and 100% had the right sign. So rev-vdW-DF2 missed our pass mark (0.2 eV and 25%, with differences under 50% off and 85% right in sign). Trends between faces are barely tested. No measured case had a halogen, a precursor or a large ligand, or was on Mo or a compound.", "In all 26 whole reactions that were checked against tabulated enthalpies (of metal halides, carbonyls and RuO₄), all four methods put the way from the gaseous precursor to the film too far uphill, by a mean 1.6 to 1.9 eV a molecule (47% to 57% of the mean size). Their spread doesn't show this error, and how it's shared among the steps is unknown.", "A random 75 early fragments were searched again, about three times as hard and from another seed. In rev-vdW-DF2 that found a state over 0.1 eV lower (3% of a mean formation energy) in 6 of them, by at most 0.8 eV. The larger ones among them had had about 50 to 65 starts on PET-MAD, where later ones have 112."], "first_starts_that_became_something_else_on_PET-MAD": {"IrH(CH2CH)(C2H4)*": 5, "Ir(CH2CH)(C2H4)* + H*": 3, "Ir(C2H4)* + C2H4*": 1, "IrH(C2H4)(CH2C)* + H*": 1}, "formation_energy_eV": {"reaction": "Ir(solid) + 4 CH4(g) → Ir(C2H4)2* + 4 H2(g)", "rev-vdW-DF2": 3.33, "r²SCAN+rVV10": 3.43, "optB88-vdW": 3.25, "RPBE": 4.62, "range": "1.37 eV, 37% of their mean size (0.18 eV without RPBE)", "signs": "agree"}, "in_rev-vdW-DF2": {"bonded": "Ir to 3 Ir; C to 1 Ir", "bonds_to_the_slab_Å": {"Ir1–Ir(s)": [2.47, 2.52, 2.87], "C5–Ir(s)": [2.17]}, "own_bonds_Å": {"Ir1–C2": 2.08, "C2–C5": 1.49, "Ir1–C8": 2.13, "Ir1–C11": 2.17, "C8–C11": 1.42}, "bader_charge_e": 0.08, "bader_charges_e": {"Ir1": 0.29, "C2": -0.11, "C5": -0.1, "C8": -0.12, "C11": -0.12}, "work_function_eV": {"clean": 5.75, "with_it": 4.7}, "d_band_centre_of_the_bonded_atoms_when_clean_eV": -2.13, "largest_move_of_a_slab_atom_Å": 0.24, "wavenumbers_cm-1": "37 49 68 71 114 125 144 153 271 388 430 467 562 589 703 734 801 849 938 962 996 1004 1067 1086 1178 1187 1195 1359 1388 1402 1454 2894 2918 2948 2984 2998 3012 3078 3099", "poses_and_their_eV_above_it_on_the_structures_mesh": [["Ir to 3 Ir; C to 1 Ir", 0.0], ["Ir to 3 Ir", 0.02], ["Ir to 3 Ir; C to 1 Ir", 0.07], ["Ir to 4 Ir; C to 1 Ir (×2)", 0.18]], "structure_Å": "Ir1 0.00 0.00 2.05; C2 -1.46 -0.85 3.25; H3 -1.86 -0.01 3.85; H4 -0.99 -1.59 3.91; C5 -2.47 -1.43 2.31; H6 -2.56 -2.52 2.41; H7 -3.47 -0.97 2.43; C8 0.89 0.30 3.96; H9 0.19 0.74 4.67; H10 1.36 -0.63 4.29; C11 1.57 1.13 3.02; H12 2.57 0.85 2.68; H13 1.36 2.20 2.98; Ir(s) -1.94 -1.08 0.24; Ir(s) 0.87 -1.14 0.04; Ir(s) -0.60 1.39 0.03"}, "run_times": ["a search for a fragment's poses with the learned potential PET-MAD (109 atoms): 816 s on 16 vCPUs (AMD EPYC).", "relaxations with a learned potential, and not DFT (109 atoms): 26 s on one shared H100.", "rev-vdW-DF2 relaxation of a slab, 6 runs (96 to 109 atoms): 58 to 568 s each on 16 vCPUs (AMD EPYC).", "rev-vdW-DF2 single point on a slab, with a search for lower electronic states, 4 runs (96 to 109 atoms): 37 to 741 s each on 16 vCPUs (AMD EPYC).", "r²SCAN+rVV10 single point on a slab, with a search for lower electronic states, 2 runs (96 to 109 atoms): 276 to 384 s each on 16 vCPUs (AMD EPYC).", "optB88-vdW single point on a slab, with a search for lower electronic states, 2 runs (96 to 109 atoms): 70 to 132 s each on 16 vCPUs (AMD EPYC).", "RPBE single point on a slab, with a search for lower electronic states, 2 runs (96 to 109 atoms): 52 to 84 s each on 16 vCPUs (AMD EPYC).", "rev-vdW-DF2 force constants of an adsorbate by finite differences in the DFT code, 3 runs (109 atoms): 941 to 1,400 s each on 16 vCPUs (AMD EPYC)."]}